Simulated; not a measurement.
{"formula": "LaSbS3", "space_group": "Pnma", "property": "relaxed structure and formation energy", "method": {"name": "r²SCAN", "program": "dft", "known_error": "On compounds other than oxides and halides in our tests, it missed measured formation enthalpies by 0.06 eV per atom and volumes by 1.6% on average. Its competing phases and elements may have used any of our builds. Put on one zero, their energies agreed within 0.13 meV per atom in nine of ten, but about one magnetic run in fifty ended in another state."}, "notes": ["A learned potential took the relaxation's first steps, and DFT finished it. No distortion of lower symmetry was looked for, except any that an order of spins or orbitals brings, so the crystal may be unstable against one.", "The values with spin–orbit coupling rest on a further run, with no atom moved. All the others leave it out.", "The hull is built from a list of measured and predicted phases of these elements, in the same method. Most of those were relaxed by a learned potential and then loosely by DFT, which in a few left the potential's cell as it was.", "A label such as S1 counts that element's sites, in the structure's order.", "The formation energy is relative to double hcp La, rhombohedral Sb and orthorhombic S₈.", "The gap in r²SCAN is typically 20 to 30% too narrow, by our tests."], "structure": {"cell": {"a": 7.821, "b": 4.18, "c": 14.53}, "sites": [["La", "4c", 0.0806, 0.25, 0.1468], ["Sb", "4c", 0.3846, 0.25, 0.9238], ["S", "4c", 0.1812, 0.25, 0.7982], ["S", "4c", 0.3257, 0.25, 0.512], ["S", "4c", 0.4689, 0.25, 0.1563]], "relaxed_in": "r²SCAN", "before_relaxation": {"source": "a calculated one from the Alexandria database", "space_group": "Pnma", "cell": {"a": 7.808, "b": 4.189, "c": 14.522}, "sites": [["La", "4c", 0.0803, 0.25, 0.1482], ["Sb", "4c", 0.3827, 0.25, 0.9259], ["S", "4c", 0.1791, 0.25, 0.7973], ["S", "4c", 0.3274, 0.25, 0.5119], ["S", "4c", 0.4677, 0.25, 0.1557]]}}, "values": {"formation_energy_eV_per_atom": -1.37, "energy_above_hull_meV_per_atom": 41, "cohesive_energy_eV_per_atom": 4.44, "band_gap_eV": 1.24, "gap_is_direct": false, "least_direct_gap_eV": 1.34, "density_g_per_cm3": 4.99, "volume_Å3_per_atom": 23.75, "magnetic_order": "none", "formation_energy_with_spin_orbit_eV_per_atom": -1.365, "band_gap_with_spin_orbit_eV": 1.2, "least_direct_gap_with_spin_orbit_eV": 1.3, "dimensions_of_bonding": 3, "is_polar": false, "nearest_neighbours_Å": {"Sb–S": 2.42, "La–S": 2.96}, "neighbours": {"La": "9 S (7 at 2.96 to 3.05 and 2 at 3.56 Å)", "Sb": "5 S (1 at 2.42, 2 at 2.65 and 2 at 2.95 Å) [1 more S at 3.44 Å]", "S1": "1 Sb at 2.42 Å and 4 La (2 at 3.03 and 2 at 3.56 Å)", "S2": "2 Sb at 2.95 Å and 3 La (2 at 2.96 and 1 at 3.05 Å)", "S3": "2 Sb at 2.65 Å (104° apart) and 2 La at 2.99 and 3.04 Å"}, "shortest_distances_of_other_pairs_Å": {"Sb–Sb": 3.54}, "lowest_mixture_of_other_formulas": [{"formula": "LaSb3S6", "space_group": "P2_1/m", "share_of_atoms": 0.667, "formation_energy_eV_per_atom": -0.859, "structure_is_from": "OQMD"}, {"formula": "La2S3", "space_group": "Pnma", "share_of_atoms": 0.333, "formation_energy_eV_per_atom": -2.517, "structure_is_from": "the Materials Project"}], "energy_above_that_mixture_meV_per_atom": 41}, "notes_on_the_results": {"notes": ["Through its 9 S, La shares faces with 4 La, edges with 2 La and 5 Sb, and corners with 4 La and 4 Sb. Through its 5 S, Sb shares edges with 5 La and 2 Sb, and corners with 4 La.", "Another structure of this formula, one from Alexandria in space group P2_1/c, lies 4 meV per atom below the crystal, which counts as a tie, and its volume is about 26% larger.", "No moments survive from a start with parallel spins.", "The band gap is indirect, from a point near k = (0.42, 0, 0) to a point near k = (0.21, 0, 0). At their nearest, the two edges' k-points lie 0.17 Å⁻¹ apart. The least direct gap lies at a point near k = (0.34, 0, 0). Here k is in the reciprocal axes of the conventional cell."]}, "run_times": {"relaxation_and_ground_state": ["The learned potential PET-MAD, first guess at the structure, which DFT may not use (20 atoms): 17 s on 4 vCPUs (AMD EPYC).", "r²SCAN single point, 3 runs (20 atoms): from 9 s (12 k-points) to 25 s (24 k-points, spin-polarised) on 4 vCPUs (AMD EPYC), summing to 57 s.", "r²SCAN relaxation (20 atoms, 24 k-points, 7 steps): 13 s on 16 vCPUs (AMD EPYC).", "r²SCAN single point with band energies, 2 runs (20 atoms, 24 k-points): 12 s (bands at 45 k-points) and 14 s (bands at 29 k-points) on 16 vCPUs (AMD EPYC).", "r²SCAN single point with band energies (20 atoms, 24 k-points, bands at 14 k-points): 24 s on 4 vCPUs (AMD EPYC).", "r²SCAN+SOC single point with band energies (20 atoms, 12 k-points, bands at 14 k-points): 30 s on 16 vCPUs (AMD EPYC).", "Together these used 25 vCPU-minutes."]}}